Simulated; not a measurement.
{"formula": "Ca2CoF7", "space_group": "Pnma", "property": "refractive index and optical absorption", "method": {"name": "r²SCAN+U by independent particles, moved to HSE06's gap, without excitons, local fields, phonons or spin–orbit coupling", "program": "dft", "known_error": "We have no test on magnets, and in our tests on 54 other crystals with direct gaps over 1.2 eV, it missed the refractive index measured below the gap by 3% on average."}, "notes": ["In a magnet one shift for all transitions is crude, and those within an ion's own shell, which colour many such crystals, are missing.", "The onsets share the error of HSE06's gap. In our tests on 44 magnetic insulators of 3d metals, HSE06 missed the measured gap, mostly an edge of absorption, by 0.7 eV on average, and was usually too wide.", "Coordinates of k are in the reciprocal axes of the conventional cell.", "The remaining notes are on the crystal's structure and ground state.", "In our tests on five chlorides and bromides, the gap in r²SCAN with a U was up to 1.5 eV too narrow. We have tested no fluoride, whose gap may be several eV too narrow.", "r²SCAN+U can choose the wrong magnetic order, or give one to a crystal that really has none."], "structure": {"cell": {"a": 7.802, "b": 7.07, "c": 9.732}, "sites": [["Ca", "4c", 0.1228, 0.25, 0.2452], ["Ca", "4c", 0.3127, 0.25, 0.8958], ["Co", "4c", 0.3218, 0.25, 0.5569], ["F", "4c", 0.0462, 0.25, 0.0121], ["F", "4c", 0.1028, 0.25, 0.6263], ["F", "4c", 0.3779, 0.25, 0.1281], ["F", "8d", 0.1152, 0.5667, 0.1953], ["F", "8d", 0.2522, 0.0667, 0.4184]], "relaxed_in": "r²SCAN+U (U = 2.3 eV on Co)", "starting_structure": "a guess, made by putting other elements into another crystal's structure, and relaxing or resizing it with learned potentials"}, "values": {"refractive_index_at_long_wavelengths": 1.51, "electronic_permittivity": 2.27, "refractive_index_at_589_nm": 1.52, "refractive_index_at_589_nm_by_polarisation": {"along a": 1.55, "along b": 1.5, "along c": 1.53}, "birefringence_at_long_wavelengths": 0.046, "birefringence_at_589_nm": 0.052, "abbe_number": 42, "onset_of_direct_absorption_at_1_per_μm_eV": 4.4, "onset_above_band_gap_eV": 0.02, "onset_of_direct_absorption_at_10_per_μm_eV": 5.2, "direct_absorption_at_589_nm_per_μm": 0, "efficiency_of_an_ideal_solar_cell_0.5_μm_thick_by_direct_absorption_percent": 0.0}, "ground_state": {"method": "r²SCAN+U", "program": "dft", "energy_above_hull_meV_per_atom": 16, "magnetic_order": "antiferromagnetic"}, "notes_on_the_results": {"notes": ["Every transition is moved up by 1.61 eV, which makes the least direct gap 4.38 eV, as in HSE06. That is also its band gap.", "The transition across r²SCAN+U's least direct gap, at the zone-boundary point k = (0, 0.5, 0.5), is forbidden or nearly so: its Kane energy 2|p|²/m is under 0.01 eV. No transition at that point up to 3.0 eV higher has a mean Kane energy of 1 eV.", "The polarisations' onsets lie close together: their spread, from where one reaches 1 per μm to where all do, is 0.01 eV.", "Up to 11 eV, the mean ε₂, smoothed by 0.1 eV, has peaks of 1.3 at 5.5 eV, 1.0 at 6.3 eV, 1.5 at 8.3 eV and 0.56 at 9.4 eV."]}, "run_times": {"this_property": ["HSE06 single point with band energies (40 atoms, 3×3×3 k-mesh, bands at 8 k-points, spin-polarised): 2.3 min on 32 vCPUs (AMD EPYC).", "r²SCAN+U single point with independent-particle optics (40 atoms, 72 k-points, 36-point k-mesh for the optics, 348 bands, k·p interpolation between the k-points, spin-polarised): 3.4 min on 16 vCPUs (AMD EPYC).", "r²SCAN+U single point with independent-particle optics (40 atoms, 72 k-points, 1 k-point for the optics, 122 empty bands, spin-polarised): 4.1 min on 16 vCPUs (AMD EPYC).", "Together these used 3.2 vCPU-hours."]}}